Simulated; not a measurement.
{"series": "Ions by the loss of L from ZnCl2L (L neutral), in the gas", "what_changes": "the ligand L", "about": "These values are gathered from the members' own records, and the series may have further members that aren't given here. A pair of members is compared in the methods that have both. The methods disagree on it if two put it in opposite orders, each by more than any stated margin, and it's otherwise too close to tell if one is within that margin. Signs are counted likewise. A percentage is null where the mean size is within the margin. Agreement between methods doesn't show that they're right.", "quantities": [{"quantity": "the threshold at 0 K of dissociative ionisation, in eV", "methods_and_checks": ["A threshold is the least energy that an electron has to bring for the parts at rest, with no barrier or resonance calculated, and a negative one means that the step gives out energy. Single points in PySCF, in a triple-zeta basis with diffuse functions (quadruple zeta for CCSD(T)), on ωB97X-D3(BJ) structures, with a shared spin–orbit shift and, unless the value is vertical, zero-point energy. A member may never have been made. Each ion has the lowest form that any start reached. Other isomers weren't searched for, and may lie lower. The check that follows covers only the members that are marked as within it. On 16 measured thresholds of dissociative ionisation (of halomethanes, three hydrides and three carbonyls), ωB97M-V is off by a mean of 0.25 eV (2.1%), which passes the limit of 3% that was set beforehand, as do its trends."], "members": [{"member": "e⁻ + ZnCl2(C2H4) → ZnCl2⁺ + C2H4 + 2 e⁻ (L = C2H4, ethylene)", "ωB97M-V": 12.06, "PBE0-D3(BJ)": 11.79, "r²SCAN-D4": 11.61, "B2GP-PLYP-D3(BJ)": 12.03, "CCSD(T)": 12.1}, {"member": "e⁻ + ZnCl2(CO) → ZnCl2⁺ + CO + 2 e⁻ (L = CO, carbonyl)", "ωB97M-V": 11.88, "PBE0-D3(BJ)": 11.62, "r²SCAN-D4": 11.44, "B2GP-PLYP-D3(BJ)": 11.87, "CCSD(T)": 11.93}, {"member": "e⁻ + ZnCl2(PH3) → ZnCl2⁺ + PH3 + 2 e⁻ (L = PH3, phosphine)", "ωB97M-V": 12.11, "PBE0-D3(BJ)": 11.89, "r²SCAN-D4": 11.71, "B2GP-PLYP-D3(BJ)": 12.14, "CCSD(T)": 12.14}, {"member": "e⁻ + ZnCl2(PMe3) → ZnCl2⁺ + PMe3 + 2 e⁻ (L = PMe3, trimethylphosphine)", "ωB97M-V": 12.74, "PBE0-D3(BJ)": 12.57, "r²SCAN-D4": 12.38, "B2GP-PLYP-D3(BJ)": 12.8}, {"member": "e⁻ + ZnCl2(AsH3) → ZnCl2⁺ + AsH3 + 2 e⁻ (L = AsH3, arsine)", "ωB97M-V": 12.01, "PBE0-D3(BJ)": 11.79, "r²SCAN-D4": 11.58, "B2GP-PLYP-D3(BJ)": 12.05, "CCSD(T)": 12.03}, {"member": "e⁻ + ZnCl2(NH3) → ZnCl2⁺ + NH3 + 2 e⁻ (L = NH3, ammine)", "ωB97M-V": 12.58, "PBE0-D3(BJ)": 12.3, "r²SCAN-D4": 12.13, "B2GP-PLYP-D3(BJ)": 12.55, "CCSD(T)": 12.62}, {"member": "e⁻ + ZnCl2(NHMe2) → ZnCl2⁺ + HNMe2 + 2 e⁻ (L = NHMe2, dimethylamine)", "ωB97M-V": 12.78, "PBE0-D3(BJ)": 12.5, "r²SCAN-D4": 12.34, "B2GP-PLYP-D3(BJ)": 12.8, "CCSD(T)": 12.92}, {"member": "e⁻ + ZnCl2(NMe3) → ZnCl2⁺ + NMe3 + 2 e⁻ (L = NMe3, trimethylamine)", "ωB97M-V": 12.8, "PBE0-D3(BJ)": 12.49, "r²SCAN-D4": 12.34, "B2GP-PLYP-D3(BJ)": 12.83}, {"member": "e⁻ + ZnCl2(py) → ZnCl2⁺ + pyridine + 2 e⁻ (L = py, pyridine)", "ωB97M-V": 12.83, "PBE0-D3(BJ)": 12.55, "r²SCAN-D4": 12.38, "B2GP-PLYP-D3(BJ)": 12.86}, {"member": "e⁻ + ZnCl2(NCMe) → ZnCl2⁺ + MeCN + 2 e⁻ (L = NCMe, acetonitrile)", "ωB97M-V": 12.35, "PBE0-D3(BJ)": 12.06, "r²SCAN-D4": 11.9, "B2GP-PLYP-D3(BJ)": 12.35, "CCSD(T)": 12.41}, {"member": "e⁻ + ZnCl2(OH2) → ZnCl2⁺ + H2O + 2 e⁻ (L = OH2, aqua)", "ωB97M-V": 12.28, "PBE0-D3(BJ)": 11.96, "r²SCAN-D4": 11.82, "B2GP-PLYP-D3(BJ)": 12.23, "CCSD(T)": 12.32}, {"member": "e⁻ + ZnCl2(OMe2) → ZnCl2⁺ + Me2O + 2 e⁻ (L = OMe2, dimethyl ether)", "ωB97M-V": 12.46, "PBE0-D3(BJ)": 12.13, "r²SCAN-D4": 11.98, "B2GP-PLYP-D3(BJ)": 12.47, "CCSD(T)": 12.57}, {"member": "e⁻ + ZnCl2(thf) → ZnCl2⁺ + THF + 2 e⁻ (L = thf, tetrahydrofuran)", "ωB97M-V": 12.53, "PBE0-D3(BJ)": 12.2, "r²SCAN-D4": 12.04, "B2GP-PLYP-D3(BJ)": 12.54}, {"member": "e⁻ + ZnCl2(SMe2) → ZnCl2⁺ + Me2S + 2 e⁻ (L = SMe2, dimethyl sulfide)", "ωB97M-V": 12.49, "PBE0-D3(BJ)": 12.25, "r²SCAN-D4": 12.08, "B2GP-PLYP-D3(BJ)": 12.5, "CCSD(T)": 12.52}], "agreement": {"margin": 0.05, "all methods": {"on_each_member's_sign": {"agree": 14, "disagree": 0}, "on_each_pair's_order": {"agree": 78, "disagree": 1, "too_close_to_tell": 12}}, "PBE0-D3(BJ) against ωB97M-V": {"on_each_member's_sign": {"agree": 14, "disagree": 0}, "on_each_pair's_order": {"agree": 79, "disagree": 1, "too_close_to_tell": 11}, "mean_difference": -0.271, "mean_absolute_difference_as_percent_of_the_mean_size": 2.2, "mean_absolute_difference_in_changes_between_members_as_percent_of_their_mean_size": 14.3}, "r²SCAN-D4 against ωB97M-V": {"on_each_member's_sign": {"agree": 14, "disagree": 0}, "on_each_pair's_order": {"agree": 79, "disagree": 0, "too_close_to_tell": 12}, "mean_difference": -0.441, "mean_absolute_difference_as_percent_of_the_mean_size": 3.5, "mean_absolute_difference_in_changes_between_members_as_percent_of_their_mean_size": 9.7}, "B2GP-PLYP-D3(BJ) against ωB97M-V": {"on_each_member's_sign": {"agree": 14, "disagree": 0}, "on_each_pair's_order": {"agree": 80, "disagree": 0, "too_close_to_tell": 11}, "mean_difference": 0.00857, "mean_absolute_difference_as_percent_of_the_mean_size": 0.2, "mean_absolute_difference_in_changes_between_members_as_percent_of_their_mean_size": 9.4}, "CCSD(T) against ωB97M-V": {"on_each_member's_sign": {"agree": 10, "disagree": 0}, "on_each_pair's_order": {"agree": 41, "disagree": 0, "too_close_to_tell": 4}, "mean_difference": 0.056, "mean_absolute_difference_as_percent_of_the_mean_size": 0.5, "mean_absolute_difference_in_changes_between_members_as_percent_of_their_mean_size": 11.8}}}, {"quantity": "the threshold at 0 K of dissociative attachment, with the electron on what remains, in eV", "methods_and_checks": ["A threshold is the least energy that an electron has to bring for the parts at rest, with no barrier or resonance calculated, and a negative one means that the step gives out energy. Single points in PySCF, in a triple-zeta basis with diffuse functions (quadruple zeta for CCSD(T)), on ωB97X-D3(BJ) structures, with a shared spin–orbit shift and, unless the value is vertical, zero-point energy. A member may never have been made. Each ion has the lowest form that any start reached. Other isomers weren't searched for, and may lie lower. Thresholds of attachment aren't checked against measurements."], "members": [{"member": "e⁻ + ZnCl2(C2H4) → ZnCl2⁻ + C2H4 (L = C2H4, ethylene)", "ωB97M-V": -0.77, "PBE0-D3(BJ)": -0.79, "r²SCAN-D4": -0.84, "B2GP-PLYP-D3(BJ)": -0.75, "CCSD(T)": -0.67}, {"member": "e⁻ + ZnCl2(CO) → ZnCl2⁻ + CO (L = CO, carbonyl)", "ωB97M-V": -0.95, "PBE0-D3(BJ)": -0.96, "r²SCAN-D4": -1.01, "B2GP-PLYP-D3(BJ)": -0.91, "CCSD(T)": -0.84}, {"member": "e⁻ + ZnCl2(PH3) → ZnCl2⁻ + PH3 (L = PH3, phosphine)", "ωB97M-V": -0.72, "PBE0-D3(BJ)": -0.68, "r²SCAN-D4": -0.74, "B2GP-PLYP-D3(BJ)": -0.64, "CCSD(T)": -0.63}, {"member": "e⁻ + ZnCl2(PMe3) → ZnCl2⁻ + PMe3 (L = PMe3, trimethylphosphine)", "ωB97M-V": -0.09, "PBE0-D3(BJ)": -0.01, "r²SCAN-D4": -0.07, "B2GP-PLYP-D3(BJ)": 0.02}, {"member": "e⁻ + ZnCl2(AsH3) → ZnCl2⁻ + AsH3 (L = AsH3, arsine)", "ωB97M-V": -0.82, "PBE0-D3(BJ)": -0.79, "r²SCAN-D4": -0.87, "B2GP-PLYP-D3(BJ)": -0.73, "CCSD(T)": -0.74}, {"member": "e⁻ + ZnCl2(NH3) → ZnCl2⁻ + NH3 (L = NH3, ammine)", "ωB97M-V": -0.25, "PBE0-D3(BJ)": -0.28, "r²SCAN-D4": -0.32, "B2GP-PLYP-D3(BJ)": -0.23, "CCSD(T)": -0.15}, {"member": "e⁻ + ZnCl2(NHMe2) → ZnCl2⁻ + HNMe2 (L = NHMe2, dimethylamine)", "ωB97M-V": -0.05, "PBE0-D3(BJ)": -0.08, "r²SCAN-D4": -0.11, "B2GP-PLYP-D3(BJ)": 0.02, "CCSD(T)": 0.15}, {"member": "e⁻ + ZnCl2(NMe3) → ZnCl2⁻ + NMe3 (L = NMe3, trimethylamine)", "ωB97M-V": -0.03, "PBE0-D3(BJ)": -0.09, "r²SCAN-D4": -0.11, "B2GP-PLYP-D3(BJ)": 0.05}, {"member": "e⁻ + ZnCl2(py) → ZnCl2⁻ + pyridine (L = py, pyridine)", "ωB97M-V": -0.01, "PBE0-D3(BJ)": -0.03, "r²SCAN-D4": -0.07, "B2GP-PLYP-D3(BJ)": 0.08}, {"member": "e⁻ + ZnCl2(NCMe) → ZnCl2⁻ + MeCN (L = NCMe, acetonitrile)", "ωB97M-V": -0.49, "PBE0-D3(BJ)": -0.52, "r²SCAN-D4": -0.55, "B2GP-PLYP-D3(BJ)": -0.43, "CCSD(T)": -0.36}, {"member": "e⁻ + ZnCl2(OH2) → ZnCl2⁻ + H2O (L = OH2, aqua)", "ωB97M-V": -0.55, "PBE0-D3(BJ)": -0.61, "r²SCAN-D4": -0.63, "B2GP-PLYP-D3(BJ)": -0.55, "CCSD(T)": -0.45}, {"member": "e⁻ + ZnCl2(OMe2) → ZnCl2⁻ + Me2O (L = OMe2, dimethyl ether)", "ωB97M-V": -0.37, "PBE0-D3(BJ)": -0.45, "r²SCAN-D4": -0.48, "B2GP-PLYP-D3(BJ)": -0.31, "CCSD(T)": -0.2}, {"member": "e⁻ + ZnCl2(thf) → ZnCl2⁻ + THF (L = thf, tetrahydrofuran)", "ωB97M-V": -0.3, "PBE0-D3(BJ)": -0.38, "r²SCAN-D4": -0.41, "B2GP-PLYP-D3(BJ)": -0.24}, {"member": "e⁻ + ZnCl2(SMe2) → ZnCl2⁻ + Me2S (L = SMe2, dimethyl sulfide)", "ωB97M-V": -0.34, "PBE0-D3(BJ)": -0.32, "r²SCAN-D4": -0.37, "B2GP-PLYP-D3(BJ)": -0.28, "CCSD(T)": -0.25}], "agreement": {"margin": 0.05, "all methods": {"on_each_member's_sign": {"agree": 10, "disagree": 2, "too_close_to_tell": 2}, "on_each_pair's_order": {"agree": 78, "disagree": 1, "too_close_to_tell": 12}}, "PBE0-D3(BJ) against ωB97M-V": {"on_each_member's_sign": {"agree": 10, "disagree": 0, "too_close_to_tell": 4}, "on_each_pair's_order": {"agree": 79, "disagree": 1, "too_close_to_tell": 11}, "mean_difference": -0.0179, "mean_absolute_difference_as_percent_of_the_mean_size": 10.3, "mean_absolute_difference_in_changes_between_members_as_percent_of_their_mean_size": 14.5}, "r²SCAN-D4 against ωB97M-V": {"on_each_member's_sign": {"agree": 11, "disagree": 0, "too_close_to_tell": 3}, "on_each_pair's_order": {"agree": 79, "disagree": 0, "too_close_to_tell": 12}, "mean_difference": -0.06, "mean_absolute_difference_as_percent_of_the_mean_size": 15.3, "mean_absolute_difference_in_changes_between_members_as_percent_of_their_mean_size": 10.1}, "B2GP-PLYP-D3(BJ) against ωB97M-V": {"on_each_member's_sign": {"agree": 10, "disagree": 0, "too_close_to_tell": 4}, "on_each_pair's_order": {"agree": 80, "disagree": 0, "too_close_to_tell": 11}, "mean_difference": 0.06, "mean_absolute_difference_as_percent_of_the_mean_size": 14.6, "mean_absolute_difference_in_changes_between_members_as_percent_of_their_mean_size": 9.6}, "CCSD(T) against ωB97M-V": {"on_each_member's_sign": {"agree": 9, "disagree": 0, "too_close_to_tell": 1}, "on_each_pair's_order": {"agree": 41, "disagree": 0, "too_close_to_tell": 4}, "mean_difference": 0.117, "mean_absolute_difference_as_percent_of_the_mean_size": 22.0, "mean_absolute_difference_in_changes_between_members_as_percent_of_their_mean_size": 12.2}}}]}